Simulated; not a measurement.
{"title": "SiH₂Cl₂(g) → SiHCl₂* + H*, at the two atoms of one dimer (bare Si and bare Ge) on Si₀.₅Ge₀.₅(001)-2×1, strained to the lattice of Si (−2.0%)", "sort": "dissociative adsorption", "process": "epitaxy on Si₀.₅Ge₀.₅ from the vapour, or its doping, pretreatment or contamination", "equation": "SiH₂Cl₂(g) → SiHCl₂* + H*", "surface": "Si₀.₅Ge₀.₅(001)-2×1, strained to the lattice of Si (−2.0%): rows of dimers, eight to a cell. It is clean. The site is the two atoms of one dimer (Si and Ge), which are bare. In the equation, * marks a group on the surface.", "molecules": ["dichlorosilane"], "series": [{"series": "dissociative adsorption, as the crystal changes (reaction: SiH₂Cl₂(g) → SiHCl₂* + H*; face: (001)-2×1; cover of the other sites: none; strain: that of growth on Si; at the two atoms of one dimer (bare Si and bare Ge))", "what_changes": "the crystal", "here": "Si₀.₅Ge₀.₅"}, {"series": "dissociative adsorption, as the site's atoms change (reaction: SiH₂Cl₂(g) → SiHCl₂* + H*; crystal: Si₀.₅Ge₀.₅; face: (001)-2×1; cover of the other sites: none; site: the two atoms of one dimer; strain: that of growth on Si)", "what_changes": "the site's atoms", "here": "at the two atoms of one dimer (bare Si and bare Ge)"}, {"series": "dissociative adsorption, as the reaction changes (crystal: Si₀.₅Ge₀.₅; face: (001)-2×1; cover of the other sites: none; strain: that of growth on Si; at the two atoms of one dimer (bare Si and bare Ge))", "what_changes": "the reaction", "here": "SiH₂Cl₂(g) → SiHCl₂* + H*"}], "method": {"slab": "The slab has 7 atomic layers, and was built, before its strain, at the weighted mean of the r²SCAN+rVV10 lattice constants of Si and Ge. Its atoms are in one fixed random arrangement, apart from the site's, and other arrangements would give other values. Its lowest two layers are held, as is the underside's ending of H. The top's reconstruction and cover were chosen, and weren't tested against others. For this record DFT relaxed all but the 64 held atoms of the slab's 144 (Ge₅₆Si₅₆H₃₂), in a periodic cell of 15.37 by 15.37 Å at 90° (2.36 nm²) that is 27.5 Å high.", "dft": "Plane-wave PAW DFT in our DFT code, with a cutoff of 510 eV (around which the plane waves fade out), the single k-point (0.25, 0.25), Gaussian smearing of 0.02 eV and a dipole correction. Each gas is one molecule in a box, at the same cutoff. Structures were converged on r²SCAN+rVV10's own forces, to 0.03 eV/Å unless a doubt says otherwise, by our optimiser, in which a learned potential only chooses the next point. Each energy is then a single point with a search for lower electronic states, magnetic ones included. The values in HSE06-D3(BJ), rev-vdW-DF2 and RPBE are such single points on r²SCAN+rVV10's structures, and not those methods' own minima or saddles. RPBE has no dispersion term, so can put a state that dispersion binds, as it does a large adsorbed molecule, far too high.", "search": "Paths were searched with the potential PET-MAD (PET-MAD-S 1.6, learned from r²SCAN without spin), with D3(BJ) added. From 2 choices of reacting atoms it relaxed 206 poses with the bonds half made, tried to climb from 28 of them to saddles, and drove the bonds from 52 other starts, and found 6 paths, repeats included. The choices were of these sorts: SiHCl₂ goes to the Si atom and H to the Ge atom; SiHCl₂ goes to the Ge atom and H to the Si atom. Some of those tries were on this slab with its other bare atoms of group IV capped by H, since the potential can let them catch the fragments. A saddle from there was only a first guess on the bare slab. 3 of the lowest paths were then tried in DFT. The record gives one that runs downhill from the gas if there is one, and otherwise the lowest, preferring those without side reactions. Each saddle has a negative curvature in DFT, and was followed down on both sides. A lower path, or another reaction altogether, may exist. Any barrier between the gas and the path's start wasn't searched for in DFT.", "zero_point_terms": "They are harmonic, from the vibrations of 11 atoms at and around the reacting bonds, with all the others held. Each is for r²SCAN+rVV10's own states, and needn't suit a method whose value is between others.", "warnings": "The optimiser's points go through the program's interface for dynamics, which can warn of a trajectory's energy whenever the search jumps to an unrelated structure. A real change of electronic state at a given structure shows against its single point, and is then listed as a doubt."}, "known_errors": ["This sort of step missed our check against measurements. Against 3 measured activation energies of hydrides' and HCl's sticking on Si(001) and Ge(001), with zero-point terms added and the lowest of our mechanisms for each, r²SCAN+rVV10 was off by 0.33 eV on average (98% of their mean size), and too low in each. On the same structures the error was 0.26 eV (77%) in HSE06-D3(BJ), 0.21 eV (62%) in rev-vdW-DF2, 0.19 eV (57%) in RPBE. An apparent activation energy of sticking is only a rough measure of the saddle's energy from the gas.", "In 94 random steps of this kind, a second search with two to four times the tries found a path more than 0.1 eV lower, or one with no barrier, in 6, where barriers averaged 1.0 eV. Six slower ones hadn't ended, and neither search can find a mechanism that wasn't among its routes.", "On our structures, mostly of non-metals, VASP's single points repeated 133 of r²SCAN+rVV10's barriers to 0.008 eV on average (1% of their mean size), and 159 reaction energies to 0.012 eV (1%). A finer k-mesh moved such values by under 0.01 eV on average (under 1%), and by 0.17 eV at most.", "Energies are electronic ones, extrapolated to no smearing, with no zero-point, thermal or entropy terms and no spin–orbit coupling. They hold for this slab and coverage, and the slab's size wasn't varied for this case."], "doubts": ["Some of these results are doubtful; see the notes after them."], "reacting_bonds": {"site_and_mechanism": "SiHCl₂ goes to the Si atom and H to the Ge atom", "bonds_to_form": ["Si145–Si11", "H148–Ge12"], "bonds_to_break": ["Si145–H148"]}, "outcome": "One saddle was found on the path.", "values": [{"quantity": "barrier", "definition": "The energy of the saddle less that of the path's start.", "eV": null}, {"quantity": "saddle's energy from the gas", "definition": "The energy of the saddle less that of the reactants apart. It's negative where the saddle lies below the gas's level.", "eV": null}, {"quantity": "reverse barrier, with further reactions", "definition": "The energy of the saddle less that of the path's end. It isn't that of the equation as written, since other bonds have changed too (in the path's end, Si11–H148 formed, and Si11–Ge12 parted).", "eV": null}, {"quantity": "largest rise", "definition": "Each method's own largest rise from one state to a later one, between the reactants and the products, among the states that it calculated. In r²SCAN+rVV10 it's from the path's start to the saddle.", "eV": null}, {"quantity": "adsorption energy", "definition": "The energy of the path's start less that of the reactants apart. It's negative where the gas binds, before it reacts. Only places near the reacting sites were searched.", "eV": {"r²SCAN+rVV10": -0.49, "HSE06-D3(BJ)": -0.65, "rev-vdW-DF2": -0.42, "RPBE": 0.25}, "agreement": "The slab's 3 methods with dispersion agree on the sign, and span 0.23 eV, or 47% of r²SCAN+rVV10's value. RPBE, without dispersion, has the opposite sign to r²SCAN+rVV10.", "zero_point_term_to_add_eV": {"r²SCAN+rVV10": 0.0}}, {"quantity": "reaction energy, with further reactions", "definition": "The energy of the path's end less that of the reactants apart. It's negative where the step releases energy. The product is the minimum in which this path ends, and may not be the lowest. It isn't that of the equation as written, since other bonds have changed too (in the path's end, Si11–H148 formed, and Si11–Ge12 parted).", "eV": {"r²SCAN+rVV10": -1.1, "HSE06-D3(BJ)": -1.27, "rev-vdW-DF2": -1.01, "RPBE": -0.31}, "agreement": "The slab's 3 methods with dispersion agree on the sign, and span 0.26 eV, or 24% of r²SCAN+rVV10's value. RPBE, without dispersion, has the same sign as r²SCAN+rVV10.", "zero_point_term_to_add_eV": {"r²SCAN+rVV10": -0.02}}, {"quantity": "reaction energy to the lowest product found", "definition": "The same equation's energy, to the lowest product of a separate search over sites and conformers, which a learned potential proposed and DFT relaxed. No path to that product was calculated. This case's series take this value. Its route or site, before it relaxed: SiHCl₂ goes to the Ge atom and H to the Si atom. In it Si11 is bonded to H148, Si27, Ge23 and Ge12; Ge12 is bonded to Si145, Ge24, Ge28 and Si11; Si145 is bonded to H149, Cl146, Cl147 and Ge12; H148 is bonded to Si11.", "eV": {"r²SCAN+rVV10": -2.02, "HSE06-D3(BJ)": -2.16, "rev-vdW-DF2": -1.69, "RPBE": -1.04}, "agreement": "The slab's 3 methods with dispersion agree on the sign, and span 0.47 eV, or 23% of r²SCAN+rVV10's value. RPBE, without dispersion, has the same sign as r²SCAN+rVV10."}], "notes": ["Some of this surface's bare mixed dimers have Si up, as a row's tilts were started alternating. ", "No rate is given, since the barrier or the vibrations that were calculated don't support one.", "HSE06-D3(BJ)'s values are less sure, since the program warned of the surface before the step, the path's start, the saddle and the path's end (dispersion reference change)."], "states": {"about": "All of these are r²SCAN+rVV10's, unless a key names another method. An atom's number is its place in the cell, and a bonded neighbour is any atom within about 1.3 times the sum of the covalent radii, which at a saddle can be a mere contact. Energies count from the surface before the step, with any arriving gas far away. An imaginary wavenumber is from DFT's curvature along a direction that the optimiser's model gave, so its size is a lower limit. Stiff vibrations are the harmonic ones above 1300 cm⁻¹, of the atoms around the reacting bonds alone. Bader's charges are left out where their basins were doubtful, and on a slab with covalent bonds between like atoms, where their signs can mislead. Löwdin's are on another scale, and are too positive by the electrons that their orbitals miss, as their mean shows. A slab's gap and edges are those of the whole thin slab at its k-points, surface states and underside included, so they aren't the material's own. Those points omit Γ, so they can overstate even the slab's gap, and serve only to compare states. Where a molecule has no bound empty level, its LUMO is a state of its box. The dipole is the whole cell's, and is positive where its positive end is on top.", "in_order": [{"state": "the surface before the step", "is": "a minimum", "bonded_neighbours_Å": {"Si11": "Si27 2.33, Ge23 2.35, Ge12 2.45", "Ge12": "Si11 2.45, Ge24 2.50, Ge28 2.50"}, "loewdin_charges_e": {"Si11": 0.27, "Ge12": -0.1, "mean of all atoms": 0.04}, "gap_eV": {"r²SCAN+rVV10": 0.8, "HSE06-D3(BJ)": 1.18}, "band_edges_from_the_vacuum_eV": {"r²SCAN+rVV10": {"highest_filled": -5.23, "lowest_empty": -4.44}, "HSE06-D3(BJ)": {"highest_filled": -5.37, "lowest_empty": -4.19}}, "dipole_e_Å": -0.18}, {"state": "the arriving gas", "is": "a molecule of SiH₂Cl₂", "lengths_Å": {"Si145–H148": 1.47}, "stiff_vibrations_per_cm": [2268, 2280], "bonded_neighbours_Å": {"Si145": "H148 1.47, H149 1.47, Cl146 2.04, Cl147 2.04", "H148": "Si145 1.47"}, "loewdin_charges_e": {"Si145": 0.97, "H148": -0.08, "mean of all atoms": 0.07}, "homo_lumo_gap_eV": {"r²SCAN+rVV10": 7.38, "HSE06-D3(BJ)": 8.03}}, {"state": "the path's start", "is": "a minimum", "energy_eV": -0.49, "lengths_Å": {"Si145–Si11": 3.2, "H148–Ge12": 3.23, "Si145–H148": 1.53}, "stiff_vibrations_per_cm": [1871, 2274], "bonded_neighbours_Å": {"Si11": "H148 1.89, Si27 2.34, Ge23 2.37, Ge12 2.48", "Ge12": "Si11 2.48, Ge24 2.50, Ge28 2.50", "Si145": "H149 1.47, H148 1.53, Cl146 2.02, Cl147 2.03", "H148": "Si145 1.53, Si11 1.89"}, "loewdin_charges_e": {"Si11": 0.24, "Ge12": -0.11, "Si145": 1.0, "H148": -0.1, "mean of all atoms": 0.04}, "gap_eV": {"r²SCAN+rVV10": 0.81, "HSE06-D3(BJ)": 1.19}, "dipole_e_Å": -0.04, "other_bonds_since_the_reactants": "Si11–H148 formed"}, {"state": "the saddle", "is": "a saddle", "energy_eV": -0.09, "lengths_Å": {"Si145–Si11": 2.53, "H148–Ge12": 2.38, "Si145–H148": 1.79}, "angles_deg": {"H148–Si145–Si11": 39, "Si145–H148–Ge12": 173}, "imaginary_wavenumber_per_cm": 385, "stiff_vibrations_per_cm": [1738, 2249], "bonded_neighbours_Å": {"Si11": "H148 1.59, Si27 2.35, Si145 2.53, Ge23 2.40, Ge12 2.64", "Ge12": "Ge24 2.50, Ge28 2.50, Si11 2.64", "Si145": "H149 1.47, H148 1.79, Cl147 2.05, Cl146 2.05, Si11 2.53", "H148": "Si11 1.59, Si145 1.79"}, "loewdin_charges_e": {"Si11": 0.12, "Ge12": -0.07, "Si145": 0.89, "H148": 0.04, "mean of all atoms": 0.04}, "gap_eV": {"r²SCAN+rVV10": 0.82, "HSE06-D3(BJ)": 1.21}, "dipole_e_Å": -0.16}, {"state": "the path's end", "is": "a minimum", "energy_eV": -1.1, "lengths_Å": {"Si145–Si11": 2.34, "H148–Ge12": 1.82, "Si145–H148": 2.96}, "stiff_vibrations_per_cm": [1631, 2232], "bonded_neighbours_Å": {"Si11": "H148 1.60, Si27 2.34, Si145 2.34, Ge23 2.38", "Ge12": "H148 1.82, Ge24 2.49, Ge28 2.49", "Si145": "H149 1.48, Cl146 2.05, Cl147 2.06, Si11 2.34", "H148": "Si11 1.60, Ge12 1.82"}, "loewdin_charges_e": {"Si11": 0.17, "Ge12": 0.11, "Si145": 0.8, "H148": -0.08, "mean of all atoms": 0.04}, "gap_eV": {"r²SCAN+rVV10": 0.82, "HSE06-D3(BJ)": 1.2}, "dipole_e_Å": -0.23, "other_bonds_since_the_reactants": "Si11–H148 formed, and Si11–Ge12 parted"}]}, "structures": {"about": "Positions in Å of the reacting groups and the atoms that hold them, with the vacuum along +z. The slab is periodic in its plane, so two bonded atoms may be printed a cell apart. The minima and saddles are r²SCAN+rVV10's.", "the path's start": "Si11 8.64 7.73 14.97; Ge12 10.98 7.76 15.79; Ge23 7.81 5.66 14.15; Ge24 11.50 5.91 14.19; Si27 7.84 9.73 14.07; Ge28 11.47 9.48 14.04; Si145 6.59 7.33 17.40; Cl146 7.13 6.84 19.28; Cl147 5.36 8.94 17.34; H148 7.88 7.76 16.70; H149 5.97 6.18 16.70", "the saddle": "Si11 8.47 7.74 15.06; Ge12 11.01 7.75 15.77; Ge23 7.82 5.61 14.17; Ge24 11.48 5.89 14.16; Si27 7.86 9.78 14.07; Ge28 11.45 9.48 14.02; Si145 7.09 7.61 17.17; Cl146 7.89 8.19 18.97; Cl147 5.43 8.76 16.89; H148 8.79 7.79 16.61; H149 6.72 6.19 17.29", "the path's end": "Si11 8.03 7.74 15.27; Ge12 11.35 7.75 15.79; Ge23 7.80 5.65 14.15; Ge24 11.50 5.88 14.15; Si27 7.83 9.74 14.07; Ge28 11.47 9.49 14.02; Si145 7.02 7.75 17.39; Cl146 8.22 8.72 18.74; Cl147 5.21 8.74 17.27; H148 9.53 7.71 15.82; H149 6.73 6.41 17.93"}, "notes_on_the_results": {"doubts": ["At the path's end both halves lie nearest to Si11, for the atoms' sizes. So one hasn't wholly moved to its own site, and the way on to there wasn't calculated.", "The program warned of the lowest product in HSE06-D3(BJ) (dispersion reference change).", "By the path's end, Si11–H148 formed, and Si11–Ge12 parted too. The equation doesn't show that, and the energies include it.", "Another proposed path, which might be lower, came to nothing in DFT. It reacted in another way first."]}, "run_times": ["relaxations with the learned potential PET-MAD and D3(BJ) (144 atoms): 67 s on 8 vCPUs (Intel Xeon).", "r²SCAN+rVV10 relaxation in our DFT code, with the learned potential PET-MAD choosing the steps, 15 runs (144 to 149 atoms): 65 to 404 s each on 16 vCPUs (AMD EPYC, Intel Xeon).", "r²SCAN+rVV10 single point in our DFT code, with a search for lower electronic states, 18 runs (144 to 149 atoms): 189 to 876 s each on 16 vCPUs (AMD EPYC, Intel Xeon).", "search for the step's paths with the learned potential PET-MAD and D3(BJ), 2 runs (149 to 163 atoms): 4,320 to 4,958 s each on 16 vCPUs (Intel Xeon).", "r²SCAN+rVV10 relaxation of a molecule in our DFT code, with the learned potential PET-MAD choosing the steps (5 atoms): 17 s on 8 vCPUs (AMD EPYC).", "r²SCAN+rVV10 single point of a molecule in our DFT code, with a search for lower electronic states (5 atoms): 21 s on 8 vCPUs (AMD EPYC).", "r²SCAN+rVV10 search for saddles and their ends in our DFT code, with the learned potential PET-MAD choosing the steps (149 atoms): 2,480 s on 16 vCPUs (AMD EPYC).", "rev-vdW-DF2 single point of a molecule in our DFT code, with a search for lower electronic states (5 atoms): 11 s on 8 vCPUs (AMD EPYC).", "RPBE single point of a molecule in our DFT code, with a search for lower electronic states (5 atoms): 7 s on 8 vCPUs (AMD EPYC).", "HSE06-D3(BJ) single point of a molecule in our DFT code, with a search for lower electronic states (5 atoms): 16 s on 8 vCPUs (AMD EPYC).", "rev-vdW-DF2 single point in our DFT code, with a search for lower electronic states, 2 runs (144 to 149 atoms): 104 to 111 s each on 16 vCPUs (AMD EPYC).", "RPBE single point in our DFT code, with a search for lower electronic states, 2 runs (144 to 149 atoms): 87 s each on 16 vCPUs (AMD EPYC).", "HSE06-D3(BJ) single point in our DFT code, with a search for lower electronic states, 2 runs (144 to 149 atoms): 32 to 38 s each on one H100.", "rev-vdW-DF2 single points on 3 structures in our DFT code, with a search for lower electronic states (149 atoms): 758 s on 16 vCPUs (Intel Xeon).", "RPBE single points on 3 structures in our DFT code, with a search for lower electronic states (149 atoms): 293 s on 16 vCPUs (AMD EPYC).", "HSE06-D3(BJ) single points on 3 structures in our DFT code, with a search for lower electronic states (149 atoms): 2,780 s on 16 vCPUs (AMD EPYC).", "r²SCAN+rVV10 force constants by finite differences in our DFT code, 4 runs (144 to 149 atoms): 747 to 1,244 s each on 16 vCPUs (AMD EPYC).", "r²SCAN+rVV10 force constants by finite differences in our DFT code (5 atoms): 58 s on 8 vCPUs (AMD EPYC).", "search for the lowest product with the learned potential PET-MAD and D3(BJ) (149 atoms): 389 s on 16 vCPUs (Intel Xeon)."]}